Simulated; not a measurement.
{"property": "core-level binding energies and their shifts (XPS)", "surface": "bare β-Ga₂O₃(010)", "species": "SiCl4 (silicon tetrachloride), after a reaction on the surface. It is split into Cl2Si (bonded to the surface's O) and 2 × Cl (bonded to the surface's Ga). Within the adsorbate 2 Si–Cl bonds opened. Within the slab 2 Ga–O bonds opened and 1 Ga–O bond formed.", "structure_from": "r²SCAN+rVV10 in our DFT code relaxed it, after a search with a learned potential. That search was for the whole adsorbate and met this product on the way, so other products may lie lower, and the barrier to it wasn't calculated. In that functional it lies at -5.22 eV from the clean slab and the free adsorbate.", "series": ["Core levels of the products of the adsorption of the chlorosilanes on bare β-Ga₂O₃(010), changing the number of Cl", "Core levels of the products of the adsorption of the methylchlorosilanes on bare β-Ga₂O₃(010), changing the number of Cl", "Core levels of the products of the adsorption of the compounds SiX4 on bare β-Ga₂O₃(010), changing the ligands", "Core levels of the products of the adsorption of the compounds MCl4 on bare β-Ga₂O₃(010), changing the central atom M", "Core levels of the products of the adsorption of SiCl4 on bare oxides, changing the oxide", "Core levels of the products of the adsorption of SiCl4 on β-Ga₂O₃(010), changing how the surface is ended"], "slab": "The slab was cut from the bulk crystal, with 6 planes, of which the lowest 2 are held. Its back is bare and relaxed. Here its cell has 48 Ga, 72 O, Si and 4 Cl in all, on 1.37 nm², which makes 0.73 of the added species per nm². The clean face is metastable, as a rearranged form of a slab of 120 atoms lies about 1.2 eV lower in r²SCAN+rVV10.", "definition": "A binding energy is the energy that takes one electron out of that atom's core shell, with the other electrons relaxed and the nuclei held, as in the main line of an X-ray photoelectron spectrum (XPS). It counts from the clean face's vacuum level, with the substrate's own lines held where they are on the clean face, as spectra are aligned in practice. A measured spectrum counts from the sample's Fermi level, and so lies several eV lower, so it's the distances between the lines here, the substrate's included, that compare with one. A shift is this line less the other, so that a positive one is a higher binding energy. Its initial-state part is the change in the depth of the shell's Kohn–Sham level without a hole, and its final-state part is the rest, which is negative where the hole is better screened. Satellites, multiplets and vibrations are left out.", "method": "Plane-wave PAW DFT in VASP 6.6.1, in r²SCAN, HSE06 and PBEsol, all on that one structure, with a cutoff of 450 eV, real-space projectors, Gaussian smearing of 0.05 eV, the Γ point, and the Coulomb kernel cut off across the vacuum. The PAW files are Ga_d, O, Si_GW and Cl_GW. Each energy is the difference of two self-consistent total energies, with and without the hole (ΔSCF). The hole is spherical and has no spin, and the rest of the core is frozen. The runs have no spin. The electron leaves the slab. Our own classical correction turns the thin slab, with a hole in every cell, into a thick solid with one hole. It treats the hole as a charge in a layered dielectric (after Komsa and Pasquarello, Phys. Rev. Lett. 110, 095505, 2013), whose permittivity is the slab's own answer to a field in r²SCAN. With a hole the bands' fillings are held, with few or no empty bands, so VASP's warnings of too few bands and of their order are expected. The energy is minimised until a step gains under 3 meV, or for at most 16 steps (twice, if those still gain over 30), in PBEsol from the ground state's orbitals, and then in each other functional from the last one's. That aims at the state which grows out of the ground state, though where the hole pulls an empty level down, electrons can drift into it. Charges are Bader's, from critic2, and count the hole's own. They're only a rough guide to a shift, since a hole makes its atom's basin swell, and the border between two atoms of one element moves easily. So a species' gain of Bader electrons overstates what the hole draws from the slab, most of all where its atom is bonded to the surface. A bond here is a distance within about 0.4 Å of the sum of two covalent radii.", "scale": "The calculation gives only differences, so each functional is made to match one measured line of each element, which no shift depends on: Si 2p3/2 at 107.1 eV in SiH4 gas (our estimate from the 107.3 eV that Ozaki et al., 2016 give for Si 2p, which we take for the doublet's centre); Cl 2p3/2 at 207.39 eV in HCl gas (as given by Beach, 1985); Ga 2p3/2 at 1116.4 eV from the Fermi level in gallium (as given by the X-Ray Data Booklet), with HSE06 made to match r²SCAN on GaMe3 gas instead; O 1s at 539.9 eV in H2O gas (as given by Ozaki et al., 2016). ", "known_errors": "Our lab check was on OH, water and small molecules on oxides, half of them on TiO₂. r²SCAN missed 14 measured shifts between two lines of one element in one sample by 0.30 eV on average, or 11% of their mean size (HSE06 by 0.31 eV and PBEsol by 0.29 eV), and by 1.1 at most, and had the right sign in 14 of the 14 of 0.2 eV or more. It missed 4 distances between lines of unlike elements by 0.34 eV on average, or 0.16% (HSE06 by 0.26 eV and PBEsol by 0.53 eV), and by 0.5 at most. That met our own marks. It had no case like this one, with such a species on this sort of substrate, so these values' errors may be larger. The scale of Ga is set in a metallic crystal, and carries over to other materials less well. On such scales r²SCAN's binding energies of gases were off from measurements by -0.1 to +0.1 eV for Sn, -1.2 to -0.3 eV for Ti, -1.1 to -0.3 eV for Cr, +0.3 to +0.4 eV for Fe and +0.2 to +0.9 eV for Co (at most 0.3%), and no other element was tested. A distance between such a line and another element's has that error too, and shifts between like compounds should be surer. On the molecules by which we chose the PAW files, r²SCAN's shifts differed on average from those of all-electron PySCF, whose whole core relaxes, by 0.18 eV for Si (7%; 6 molecules; 0.11 eV in the final-state part alone), 0.09 eV for Cl (3%; 7 molecules; 0.03 eV in the final-state part alone), 0.04 eV for Ga (2%; 4 molecules; 0.29 eV in the final-state part alone) and 0.03 eV for O (2%; 8 molecules; 0.05 eV in the final-state part alone). In tests on a few insulators and semiconductors, a line moved by 0.03 eV on average and 0.16 at most with the holes twice as far apart, at the same coverage (21 holes, in PBEsol); by 0.03 eV on average and 0.10 at most with a thicker slab (9 holes, in PBEsol); by 0.01 eV on average and 0.08 at most with a finer k-mesh (15 holes, in PBEsol); by 0.03 eV on average and 0.13 at most with a cutoff of 600 eV and exact projectors (9 holes, in r²SCAN). Between our thin slabs of one compound, the distance of the substrate's own lines from each other varies by up to about 0.4 eV (0.7 in SrTiO₃). No shift of a surface species from a free molecule was checked against measurements, and such a one also has the error of the face's vacuum level. The lines are for this coverage, and include the field of the species in the other cells. In three PBEsol tests outside metals, a quarter of the coverage moved a line by 0.14 to 0.37 eV, or 14 to 27% of the species' change to the vacuum level. A line also depends on its structure: bonds 0.02 Å shorter moved one molecule's Hf 4f by 0.22 eV.", "not_calculated": "The lines of 1 further sort of atom in or beside the species.", "substrate": {"about": "Its own lines are of a hole on one atom near the clean slab's middle, which is only 4 Å under its outermost atoms, moved by their initial-state shifts to the mean of that element's atoms there.", "binding_energy_eV": {"Ga 2p3/2": {"r²SCAN": 1123.11, "HSE06": 1123.21, "PBEsol": 1122.89}, "O 1s": {"r²SCAN": 536.34, "HSE06": 536.29, "PBEsol": 536.42}}, "standard_deviation_of_those_atoms'_levels_in_r²SCAN_eV": {"Ga": 0.11, "O": 0.21}, "electronic_permittivity_in_the_slab's_middle_in_r²SCAN": 3.9, "change_of_the_vacuum_level_from_the_clean_face's_in_r²SCAN_eV": 0.05}, "lines": [{"line": "Si 2p3/2", "atom": "Si1", "which_is": "Si in Cl2Si, bonded to 2 Cl, and to 2 O of the surface", "atoms_like_it_with_itself": 1, "bond_lengths_ang": {"Cl": [2.03, 2.06], "surface O": [1.59, 1.67]}, "height_over_the_clean_face's_outermost_heavy_atom_ang": 1.4, "binding_energy_eV": {"r²SCAN": 108.72, "HSE06": 108.78, "PBEsol": 108.48}, "shifts": [{"from": "free SiCl4's Si bonded to 4 Cl", "eV": {"r²SCAN": -1.48, "HSE06": -1.5, "PBEsol": -1.51}, "initial-state_part_in_r²SCAN_eV": -0.57, "final-state_part_in_r²SCAN_eV": -0.91}], "in_r²SCAN": {"bader_charge_without_and_with_the_hole_e": [3.06, 2.88], "species'_gain_of_bader_electrons_with_the_hole": 0.48, "correction_for_the_hole's_images_already_included_eV": 2.42}}, {"line": "Cl 2p3/2", "atom": "Cl2", "which_is": "Cl, bonded to 2 Ga of the surface", "atoms_like_it_with_itself": 2, "bond_lengths_ang": {"surface Ga": [2.28, 2.4]}, "height_over_the_clean_face's_outermost_heavy_atom_ang": 1.6, "binding_energy_eV": {"r²SCAN": 205.41, "HSE06": 205.43, "PBEsol": 205.38}, "shifts": [{"from": "free SiCl4's Cl bonded to Si", "eV": {"r²SCAN": -1.31, "HSE06": -1.29, "PBEsol": -1.32}, "initial-state_part_in_r²SCAN_eV": 0.35, "final-state_part_in_r²SCAN_eV": -1.66}], "in_r²SCAN": {"bader_charge_without_and_with_the_hole_e": [-0.54, 0.09], "species'_gain_of_bader_electrons_with_the_hole": 0.33, "correction_for_the_hole's_images_already_included_eV": 2.34}}, {"line": "Cl 2p3/2", "atom": "Cl3", "which_is": "Cl in Cl2Si, bonded to Si", "atoms_like_it_with_itself": 2, "bond_lengths_ang": {"Si": [2.03]}, "height_over_the_clean_face's_outermost_heavy_atom_ang": 3.0, "binding_energy_eV": {"r²SCAN": 205.61, "HSE06": 205.61, "PBEsol": 205.58}, "shifts": [{"from": "free SiCl4's Cl bonded to Si", "eV": {"r²SCAN": -1.11, "HSE06": -1.11, "PBEsol": -1.11}, "initial-state_part_in_r²SCAN_eV": -0.06, "final-state_part_in_r²SCAN_eV": -1.05}], "in_r²SCAN": {"bader_charge_without_and_with_the_hole_e": [-0.74, 0.03], "species'_gain_of_bader_electrons_with_the_hole": 0.22, "range_of_the_like_atoms'_initial-state_shifts_from_this_one_eV": [0.0, 0.1], "correction_for_the_hole's_images_already_included_eV": 2.57}}, {"line": "Ga 2p3/2", "atom": "Ga4", "which_is": "surface Ga bonded to 3 O, and to Cl of the species", "atoms_like_it_with_itself": 4, "bond_lengths_ang": {"O": [1.76, 1.83, 1.88], "species Cl": [2.4]}, "height_over_the_clean_face's_outermost_heavy_atom_ang": -0.1, "binding_energy_eV": {"r²SCAN": 1123.52, "HSE06": 1123.63, "PBEsol": 1123.32}, "shifts": [{"from": "the substrate's own line", "eV": {"r²SCAN": 0.42, "HSE06": 0.42, "PBEsol": 0.42}, "initial-state_part_in_r²SCAN_eV": 0.48, "final-state_part_in_r²SCAN_eV": -0.06}], "in_r²SCAN": {"bader_charge_without_and_with_the_hole_e": [1.83, 2.19], "range_of_the_like_atoms'_initial-state_shifts_from_this_one_eV": [-0.22, 0.62], "correction_for_the_hole's_images_already_included_eV": 2.2}}, {"line": "O 1s", "atom": "O5", "which_is": "surface O bonded to 2 Ga, and to Si of the species", "atoms_like_it_with_itself": 1, "bond_lengths_ang": {"Ga": [1.91, 2.09], "species Si": [1.67]}, "height_over_the_clean_face's_outermost_heavy_atom_ang": 0.1, "binding_energy_eV": {"r²SCAN": 537.96, "HSE06": 537.94, "PBEsol": 537.93}, "shifts": [{"from": "the substrate's own line", "eV": {"r²SCAN": 1.62, "HSE06": 1.65, "PBEsol": 1.5}, "initial-state_part_in_r²SCAN_eV": 1.42, "final-state_part_in_r²SCAN_eV": 0.2}], "in_r²SCAN": {"bader_charge_without_and_with_the_hole_e": [-1.46, -0.88], "correction_for_the_hole's_images_already_included_eV": 2.28}}, {"line": "O 1s", "atom": "O6", "which_is": "surface O bonded to Ga, and to Si of the species", "atoms_like_it_with_itself": 1, "bond_lengths_ang": {"Ga": [1.83], "species Si": [1.59]}, "height_over_the_clean_face's_outermost_heavy_atom_ang": 1.1, "binding_energy_eV": {"r²SCAN": 537.11, "HSE06": 537.08, "PBEsol": 537.15}, "shifts": [{"from": "the substrate's own line", "eV": {"r²SCAN": 0.76, "HSE06": 0.78, "PBEsol": 0.73}, "initial-state_part_in_r²SCAN_eV": 0.16, "final-state_part_in_r²SCAN_eV": 0.6}], "in_r²SCAN": {"bader_charge_without_and_with_the_hole_e": [-1.46, -0.83], "correction_for_the_hole's_images_already_included_eV": 2.35}}, {"line": "Ga 2p3/2", "atom": "Ga7", "which_is": "surface Ga bonded to 5 O", "atoms_like_it_with_itself": 1, "bond_lengths_ang": {"O": [1.84, 1.87, 1.92, 2.07, 2.09]}, "height_over_the_clean_face's_outermost_heavy_atom_ang": -1.7, "binding_energy_eV": {"r²SCAN": 1123.96, "HSE06": 1124.11, "PBEsol": 1123.69}, "shifts": [{"from": "the substrate's own line", "eV": {"r²SCAN": 0.85, "HSE06": 0.89, "PBEsol": 0.8}, "initial-state_part_in_r²SCAN_eV": 0.89, "final-state_part_in_r²SCAN_eV": -0.04}], "in_r²SCAN": {"bader_charge_without_and_with_the_hole_e": [1.95, 2.32], "correction_for_the_hole's_images_already_included_eV": 2.11}}], "agreement_of_the_functionals": {"shifts_whose_sign_they_agree_on": 7, "shifts_whose_sign_they_disagree_on": 0, "their_mean_span": "0.05 eV, or 5% of the shifts' mean size"}, "clean_face's_top_atoms'_binding_energies_in_r²SCAN_eV": ["O bonded to 2 Ga, 0.0 Å deep: 535.48", "Ga bonded to 3 O, 0.4 Å deep: 1123.61", "O bonded to 3 Ga, 0.0 Å deep: 536.66", "Ga bonded to 4 O, 0.4 Å deep: 1123.31", "Ga bonded to 6 O, 1.5 Å deep: 1123.10", "O bonded to 4 Ga, 1.7 Å deep: 536.50", "Ga bonded to 4 O, 1.5 Å deep: 1122.93", "O bonded to 3 Ga, 1.7 Å deep: 536.18"], "structure": {"about": "In Å, with z along the outward normal. The atoms with lines are numbered, and the rest of the species and the slab's nearest atoms follow.", "cell_ang": [[11.595, 0.0, 0.0], [-2.913, 11.854, 0.0], [0.0, 0.0, 21.0]], "atoms": ["Si1 0.00 0.00 0.00", "Cl2 -3.46 -2.66 0.18", "Cl3 -0.05 -1.23 1.62", "Ga4 1.04 -3.77 -1.53", "O5 -0.54 -0.86 -1.32", "O6 1.43 0.62 -0.29", "Ga7 0.53 -0.78 -3.12", "Cl 2.39 -2.41 -0.09", "Cl -1.51 1.34 0.41", "O -0.58 -4.45 -1.35", "Ga 2.10 1.70 -1.61", "O 2.44 -4.96 -1.57", "O -0.62 -0.75 -4.56", "O 0.90 -2.61 -3.00", "Ga -2.31 -1.57 -1.46", "O 0.78 1.12 -2.94", "O 2.06 -0.59 -4.49", "Ga 4.27 -2.33 -1.38", "Ga -4.72 -3.78 -1.53", "O -2.11 -2.62 -2.94", "O -3.38 -4.98 -1.53", "Ga 0.66 -0.76 -6.01", "O -3.63 -0.34 -1.58", "O 2.37 -8.48 -1.49", "Ga -3.51 1.47 -1.83", "Ga 0.83 -3.67 -4.57", "O 3.54 -2.72 -3.04", "O 2.25 3.44 -1.38", "Ga -1.75 -4.57 -2.77", "Ga 2.37 1.35 -4.60", "Ga -2.22 -1.67 -4.55", "Ga 2.25 -6.76 -1.88", "Ga 3.86 -4.59 -2.99"]}, "run_times": ["the ground state of a slab in VASP, in PBEsol and then r²SCAN and then HSE06, with its answer to a field (125 atoms): 3,567 s on 16 vCPUs (AMD EPYC).", "a core hole of a slab in VASP, in PBEsol and then r²SCAN and then HSE06, 7 runs (125 atoms): 1,389 to 2,722 s each on 16 vCPUs (AMD EPYC, Intel Xeon)."]}